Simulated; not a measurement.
{"formula": "ZnAl2O4", "space_group": "Fd-3m", "property": "point defect", "of": {"defect": "Li on Zn's site"}, "method": {"name": "HSE06 supercell at one k-point, with the atoms relaxed from where r²SCAN left them after a search in PBEsol, and corrected for its size, with r²SCAN's changes of energy in a larger supercell of 182 atoms", "program": "VASP 6.6.1, with our DFT code for the band gap and the permittivities, and pydefect 0.10.1 for the correction", "known_error": "Only two deep acceptors' levels were checked, which were 0.06 and 0.13 eV deeper than measured; it binds localised holes less deeply than our study in r²SCAN, by up to 2 eV in the widest gaps; those tests had no larger supercell and no relaxation in the hybrid."}, "notes": ["Charges from +1 to −1 were calculated, in a supercell of 84 atoms whose images lie 9.9 Å apart. There, at one mean-value k-point, away from Γ, VASP relaxed ten defect structures with PBEsol, and then, with r²SCAN, the best at each charge that the defect held. A relaxation stops, often at its first step in the second functional, once it is predicted to gain under 4 meV more in the first or 8 meV in the second, and that gain is counted. One that runs out of steps may have up to 50 meV left. The size correction (after Kumagai and Oba) uses a static permittivity of 8.6.", "Only the nearest neighbours are listed, so longer bonds may be left out.", "The remaining notes are on the crystal's structure and ground state.", "The gap in r²SCAN is typically 20 to 30% too narrow, by our tests."], "caution": "Some of these results are doubtful; see the notes after them.", "structure": {"origin_choice": 2, "cell": {"a": 8.079}, "sites": [["Zn", "8a", 0.125, 0.125, 0.125], ["Al", "16d", 0.5, 0.5, 0.5], ["O", "32e", 0.2641, 0.2641, 0.2641]], "relaxed_in": "r²SCAN", "starting_structure": "a measured one from the Crystallography Open Database"}, "values": {"host_band_gap_eV": 5.99, "stable_charges": [0, -1], "further_charges_may_be_stable": true, "transition_levels": [{"charges": "0/-1", "above_valence_band_eV": null, "below_conduction_band_eV": null}]}, "ground_state": {"method": "r²SCAN", "program": "our DFT code", "energy_above_hull_meV_per_atom": 0, "magnetic_order": "none"}, "notes_on_the_results": {"notes": ["VASP then relaxed the perfect cell and three of the defect's structures in HSE06, on the same lattice. The perfect cell's atoms hardly moved. The valence-band top is the perfect cell's highest level, moved by r²SCAN's step from its k-point to the true top, and the gap of 6.0 eV is HSE06's by our DFT code.", "With r²SCAN, VASP also relaxed the states that are stable or nearly so in a larger supercell, of 182 atoms whose images lie 12.8 Å apart, and corrected them likewise. That changed their energies by 0.00 eV at 0 and +0.01 eV at −1. HSE06 wasn't run in that cell, and its energies at those charges are given the same changes.", "As the Fermi level rises through the gap, the defect's charge goes from 0 to −1. (0/−1) isn't settled: at a charge of 0, the study in r²SCAN, with self-interaction taken out, traps its hole, and the hybrid binds it less than that study does, and by under 0.6 eV if at all, starting from a structure from that study. It isn't known whether the defect can turn positive.", "Counting from the valence-band top, the study from r²SCAN's energies, in the same gap, has (0/−1) at 1.21 eV. That study's energy at a charge of 0 isn't plain r²SCAN's, whose self-interaction tends to spread a carrier. The trapped hole's energy is taken from its orbital, as calculated in the same structure without that carrier.", "At a charge of −1, it has 4 O at 1.95 Å, where Zn had 4 O at 1.95 Å.", "At a charge of +1 it can rearrange, but the best such structure that was found misses being stable by 0.63 eV where it comes nearest: it has 4 O at 1.79 to 1.84 Å, where Zn had 4 O at 1.95 Å, and lies 0.4 Å off the site, and 2 O atoms have moved 0.8 Å off their sites, and two O have formed a bond of 1.52 Å.", "The defect's own relaxation in HSE06 gained 0.04 eV at +1 and 0.00 eV at −1. With self-interaction taken out, the study in r²SCAN traps a hole 1.21 eV from the valence-band top, at a charge of 0. Methods can differ by half an eV or more on such a carrier, even on one structure.", "These further numbers aren't settled. A state at a charge of 0 isn't counted, since a carrier is bound less than in r²SCAN with its self-interaction taken out. If it is counted, then by HSE06's own states, at +1, 0 and −1, (0/−1) lies 0.51 eV above the valence-band top.", "No starting structure put a second hole into the first one's distortion, so a state with two may lie lower than any here, which would deepen its level or add one.", "HSE06 often makes so wide a gap too narrow, by a few tenths of an eV or, in the widest, by over 2 eV, so levels may lie further from one edge or both than is given, and one just inside the true gap may be missed."]}, "run_times": {"this_property": ["Our DFT code, r²SCAN single point (14 atoms, 4×4×4 k-mesh): 7 s on 4 vCPUs (Intel Xeon Platinum 8488C).", "Our DFT code, HSE06 single point (14 atoms, 4×4×4 k-mesh): 12 s on 16 vCPUs (AMD EPYC).", "Our DFT code, r²SCAN single point with band energies (14 atoms, 5×5×5 k-mesh, bands at 4 k-points): 7 s on 4 vCPUs (AMD EPYC).", "Our DFT code, r²SCAN DFPT Γ-point phonons, permittivity and Born charges with their ground state (14 atoms, 4×4×4 k-mesh, further k-points of its own for the field's response): 27 s on 4 vCPUs (Intel Xeon 6975P-C).", "pydefect, finite-size charge corrections, 16 runs: 2 to 5 s each on 4 vCPUs, summing to 42 s.", "Its runs, timed or not, include those on the perfect crystal, and the semilocal search for the defect's structures."]}}